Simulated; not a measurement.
{"formula": "Co6NiPd", "space_group": "C2/m", "property": "electric field gradients and quadrupole couplings", "method": {"name": "r²SCAN", "program": "our DFT code", "known_error": "In our tests on 74 crystals, none a known magnet or with a U, 83 quadrupole couplings lay typically 10% from the measured ones, but small ones can be far off, and in four salts with nearly degenerate d orbitals Fe's Mössbauer splittings were mostly 1.6 to 3 times too large."}, "notes": ["The gradients are for atoms at rest. Vzz is the tensor's principal value of largest size. A coupling is the size of eQVzz/h, for the isotope's tabulated quadrupole moment Q (Stone, IAEA, INDC(NDS)-0833, 2021). A site's number counts its element's sites in the structure's order.", "The gradient at Pd is what is left of large parts that cancel. In our repeats of gradients over 0.3 × 10²¹ V/m² that passed our other checks, our DFT code's and VASP's sizes differed by over a quarter at 3 of 36 sites of Pd and 12 of 55 of Pt.", "The gradient at Ni is less sure than the known error says. In our repeats of gradients over 0.3 × 10²¹ V/m² that passed our other checks, our DFT code's and VASP's sizes differed by over a quarter at 17 of 48 sites of Ni and 12 of 44 of Ir, against 4% of all others.", "The gradients are those of the magnetic state, whose order, uneven filling of the orbitals or slight distortion can give a site a gradient or an asymmetry that the structure's symmetry forbids. Where it makes a site's atoms differ, the largest is given. An NQR line leaves out the hyperfine field of that order, which would split it.", "The remaining notes are on the crystal's structure and ground state.", "r²SCAN puts the magnetic metals Cr, Fe and Co too low in energy beside many of their compounds, so one that has been made can seem unstable, most of all where that element is among its competing phases.", "r²SCAN can give a metal moments that are too large, or that the real one lacks, and can choose the wrong order."], "caution": "Some of these results are doubtful; see the notes after them.", "structure": {"cell": {"a": 7.909, "b": 3.586, "c": 7.182, "beta": 116.82}, "sites": [["Co", "4i", 0.2444, 0, 0.3619], ["Co", "4i", 0.2541, 0, 0.8841], ["Co", "4i", 0.4976, 0, 0.7576], ["Ni", "2a", 0, 0, 0], ["Pd", "2c", 0, 0, 0.5]], "relaxed_in": "r²SCAN", "starting_structure": "a calculated one from the Alexandria database"}, "values": {"sites": {"Co1": {"Vzz_1e21_V_per_m2": 0.73, "asymmetry": 0.94, "Vzz_axis": "along c", "isotope": "59Co", "quadrupole_coupling_size_MHz": 7.41, "highest_NQR_line_MHz": 1.44}, "Co2": {"Vzz_1e21_V_per_m2": 0.7, "asymmetry": 0.31, "Vzz_axis": "along b", "isotope": "59Co", "quadrupole_coupling_size_MHz": 7.08, "highest_NQR_line_MHz": 1.5}, "Co3": {"Vzz_1e21_V_per_m2": 1.47, "asymmetry": 0.18, "Vzz_axis": "at 36° to its shortest bond (to Co)", "isotope": "59Co", "quadrupole_coupling_size_MHz": 15.0, "highest_NQR_line_MHz": 3.2}, "Ni": {"Vzz_1e21_V_per_m2": 0.27, "asymmetry": 0.39, "isotope": "61Ni", "quadrupole_coupling_size_MHz": 1.05, "highest_NQR_line_MHz": 0.537}, "Pd": {"Vzz_1e21_V_per_m2": 0.57, "asymmetry": 0.17, "isotope": "105Pd", "quadrupole_coupling_size_MHz": 9.12, "highest_NQR_line_MHz": 2.72}}}, "ground_state": {"method": "r²SCAN", "program": "our DFT code", "energy_above_hull_meV_per_atom": 48, "magnetic_order": "ferromagnetic"}, "notes_on_the_results": {"notes": ["By Löwdin's projections, Co1's d orbitals hold 7.70 electrons, and dxy + dx²−y² − (dxz + dyz)/2 − dz² is +0.01, with z along the axis of Vzz; Co2's d orbitals hold 7.72 electrons, and dxy + dx²−y² − (dxz + dyz)/2 − dz² is +0.02, with z along the axis of Vzz; Co3's d orbitals hold 7.74 electrons, and dxy + dx²−y² − (dxz + dyz)/2 − dz² is +0.03, with z along the axis of Vzz. These counts move charge from anions to cations, so they compare only between sites with like neighbours, and to about 0.03 electron. A positive imbalance makes Vzz more positive, but uneven p orbitals, which aren't counted, often outweigh it.", "At Ni and Pd, a coarser mesh of k-points may change the gradient by up to a quarter, or by 0.04 × 10²¹ V/m² where it is small.", "Where the asymmetry is near 1, Vzz's sign and axis say little."]}, "run_times": {"this_property": ["Our DFT code, r²SCAN single point with electric field gradients, 2 runs (8 atoms, spin-polarised): 98 s (2,268 k-points) and 4.5 min (4,752 k-points) on 16 vCPUs (AMD EPYC).", "Our DFT code, r²SCAN single point (8 atoms, 1,024 k-points, spin-polarised): 1.7 min on 16 vCPUs (AMD EPYC).", "Together these used 2.1 vCPU-hours."]}}